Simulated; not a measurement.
{"formula": "Ca2ScS3", "space_group": "P-3m1", "property": "relaxed structure and formation energy", "method": {"name": "r²SCAN", "program": "dft", "known_error": "On compounds other than oxides and halides in our tests, it missed measured formation enthalpies by 0.06 eV per atom and volumes by 1.6% on average. Its competing phases and elements may have used any of our builds. Put on one zero, their energies agreed within 0.13 meV per atom in nine of ten, but about one magnetic run in fifty ended in another state."}, "notes": ["A learned potential took the relaxation's first steps, and DFT finished it. No distortion of lower symmetry was looked for, except any that an order of spins or orbitals brings, so the crystal may be unstable against one.", "The hull is built from a list of measured and predicted phases of these elements, in the same method. Most of those were relaxed by a learned potential and then loosely by DFT, which in a few left the potential's cell as it was.", "In our tests the cohesive energies of 22 transition metals missed by 0.4 eV per atom on average, and a compound carries its elements' errors in proportion.", "The states at the Fermi level are averaged over about 0.1 eV.", "A label such as S1 counts that element's sites, in the structure's order.", "The formation energy is relative to fcc Ca, hcp Sc (ferromagnetic in r²SCAN, unlike the real metal; the moments lower that metal by about 40 meV per Sc atom) and orthorhombic S₈.", "Our list of phases has no other structure of this formula, so none was compared."], "structure": {"cell": {"a": 3.874, "c": 9.654}, "sites": [["Ca", "2d", "1/3", "2/3", 0.3273], ["Sc", "1a", 0, 0, 0], ["S", "1b", 0, 0, 0.5], ["S", "2d", "1/3", "2/3", 0.8493]], "relaxed_in": "r²SCAN", "before_relaxation": {"source": "a calculated one from the Open Quantum Materials Database", "space_group": "P-3m1", "cell": {"a": 3.876, "c": 9.662}, "sites": [["Ca", "2d", "1/3", "2/3", 0.3274], ["Sc", "1a", 0, 0, 0], ["S", "1b", 0, 0, 0.5], ["S", "2d", "1/3", "2/3", 0.8488]]}}, "values": {"formation_energy_eV_per_atom": -2.306, "energy_above_hull_meV_per_atom": 42, "cohesive_energy_eV_per_atom": 5.15, "band_gap_eV": 0.0, "states_at_fermi_level_per_eV_per_atom": 0.28, "unenhanced_sommerfeld_coefficient_mJ_per_K2_per_mol_of_atoms": 0.66, "density_g_per_cm3": 2.93, "volume_Å3_per_atom": 20.91, "magnetic_order": "none", "dimensions_of_bonding": 3, "is_polar": false, "nearest_neighbours_Å": {"Sc–S": 2.67, "Ca–S": 2.79}, "neighbours": {"Ca": "6 S (3 at 2.79 and 3 at 2.81 Å) [CaS₆ octahedron]", "Sc": "6 S at 2.67 Å [ScS₆ octahedron, angles 87 to 93°]", "S1": "6 Ca at 2.79 Å", "S2": "3 Sc at 2.67 Å and 3 Ca at 2.81 Å"}, "shortest_distances_of_other_pairs_Å": {"Ca–Sc": 3.87, "Ca–Ca": 3.87, "Sc–Sc": 3.87}, "lowest_mixture_of_other_formulas": [{"formula": "CaS", "space_group": "Fm-3m", "share_of_atoms": 0.667, "formation_energy_eV_per_atom": -2.461, "structure_is_from": "the Materials Project"}, {"formula": "ScS", "space_group": "P6_3/mmc", "share_of_atoms": 0.333, "formation_energy_eV_per_atom": -2.123, "structure_is_by_analogy": true}], "energy_above_that_mixture_meV_per_atom": 42}, "notes_on_the_results": {"notes": ["Through its 6 S, Ca shares edges with 9 Ca and 3 Sc, and corners with 3 Ca (Ca–S–Ca 180°) and 3 Sc. Through its 6 S, Sc shares edges with 6 Ca and 6 Sc, and corners with 6 Ca.", "No lower state came from starting with parallel or opposed spins. The first, coarse run had moments, which died in the relaxation."]}, "run_times": {"relaxation_and_ground_state": ["The learned potential PET-MAD, first guess at the structure, which DFT may not use (6 atoms): 11 s on 4 vCPUs (AMD EPYC).", "r²SCAN single point, 9 runs: from 5 s (6 atoms, 243 k-points, light settings) to 10 s (12 atoms, 162 k-points, spin-polarised, light settings) on 4 vCPUs (AMD EPYC), summing to 72 s.", "r²SCAN single point, 2 runs (12 atoms, 200 k-points, spin-polarised, light settings): 7 to 9 s each on 16 vCPUs (AMD EPYC).", "r²SCAN relaxation, 2 runs (6 atoms, 400 k-points, spin-polarised, 5 steps): 9 s each on 16 vCPUs (AMD EPYC).", "r²SCAN single point with band energies (6 atoms, 400 k-points, bands at 235 k-points): 10 s on 4 vCPUs (AMD EPYC).", "Together these used 15 vCPU-minutes."]}}